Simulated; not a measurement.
{"formula": "La3Pt4", "space_group": "R-3", "property": "surface energy and work function", "of": {"face": "(1 0 -1 1)", "terminations": ["Pt, with La at 0.32 Å beneath it as cut", "Pt, with La at 0.13 Å beneath it as cut"]}, "method": {"name": "r²SCAN on a slab", "program": "dft", "known_error": "In our r²SCAN tests, work functions were 0.2 eV too low on average and up to 0.7 (37 faces of 16 crystals), and five elements' mean surface energies within 21% of measurement; compounds' are untested."}, "notes": ["The surface stress is rough: in our test on one face of a metal, it went from 0.8 to 1.9 N/m with the mesh and the thickness.", "The cut breaks 24.1 La–Pt (2.93 to 3.42 Å), 6.4 La–La (3.87 Å) and 6.4 Pt–Pt (2.91 to 3.04 Å) bonds per nm², for the two new faces together.", "The slab's two sides differ, so its energy and stress are their means, and any pair of numbers is in the order of the terminations.", "The slab is bare and stoichiometric. A learned potential (PET-OMat) chose its cut and starting positions, from which r²SCAN relaxed it, with its middle held. A reconstruction may have been missed, and no other thickness was tried.", "The values leave out spin–orbit coupling."], "values": {"mean_surface_energy_J_per_m2": 1.16, "work_function_eV": [3.0, 3.38], "mean_tensile_surface_stress_averaged_over_directions_N_per_m": 1.1, "outer_atoms_move_out_from_slab_middle_A": [{"Pt": -0.32}, {"Pt": -0.06}]}, "structure": {"cell": {"a": 13.935, "c": 5.828}, "sites": [["La", "18f", 0.0419, 0.2085, 0.2413], ["Pt", "3a", 0, 0, 0], ["Pt", "3b", 0, 0, 0.5], ["Pt", "18f", 0.0545, 0.4452, 0.3876]], "relaxed_in": "r²SCAN", "starting_structure": "a calculated one from the Materials Project", "slab": {"atoms": 28, "thickness_A": 10.5, "surface_cell": {"a": 8.28, "b": 8.28, "gamma": 114.7}}}, "ground_state": {"method": "r²SCAN", "program": "dft", "energy_above_hull_meV_per_atom": 0, "magnetic_order": "none"}, "notes_on_the_results": {"notes": ["Another cut of this face gives 1.17 J/m², as the mean of its two sides.", "Another cut of this face gives 1.16 J/m²."]}, "run_times": {"this_property": ["The learned potential PET-OMat, first guess at the structure, which DFT may not use (14 atoms): 7 s on 4 vCPUs (AMD EPYC).", "The learned potential PET-OMat, screening and relaxations of candidate slabs, 3 runs (at most 112 atoms): from 70 s (1 face) to 4.6 min (13 faces) on 16 vCPUs (AMD EPYC), summing to 7.0 min.", "r²SCAN relaxation in a fixed cell, 6 runs (cell with vacuum): from 62 s (28 atoms, 35 k-points, 6 steps) to 3.5 min (56 atoms, 15 k-points, 5 steps) on 16 vCPUs (AMD EPYC), summing to 11 min.", "r²SCAN single point, 10 runs: from 60 s (28 atoms, 70 k-points, cell with vacuum) to 2.5 min (56 atoms, 28 k-points, cell with vacuum) on 16 vCPUs (AMD EPYC), summing to 16 min.", "Together these used 9.0 vCPU-hours.", "These runs were for 6 cuts of its faces together."]}}